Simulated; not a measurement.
{"formula": "BaSrCa2Sb2O", "space_group": "I4mm", "property": "Raman spectrum", "method": {"name": "harmonic modes at Γ, from force constants by displacements in r²SCAN+rVV10, and Born charges and Raman tensors by perturbation theory in r²SCAN, with Placzek's formula for a powder's areas at 532 nm and 300 K, off resonance", "program": "The DFT code, with our own scripts for the modes, their symmetries and their areas", "known_error": "In our tests on 40 insulators, half of 110 measured Raman lines were met within 1.4%, and nine in ten within 7%; the line of largest area was the one that is measured strongest in 8 of 10 crystals (whose spectra we took from memory), and no efficiency was set against a measured one."}, "notes": ["Strongest means of largest area. Widths aren't calculated, and a narrow line may stand taller.", "Only a few kinds of bond are examined in naming a mode's motion, so it may also stretch others.", "Stability away from Γ wasn't calculated.", "The values leave out spin–orbit coupling.", "The remaining notes are on the crystal's structure and ground state.", "Without spin–orbit coupling, a narrow gap in r²SCAN+rVV10 of a compound of Sb, Te, Hg or Tl can be too wide as well as too narrow.", "With spin–orbit coupling a gap in r²SCAN+rVV10 is usually too narrow, so it needn't be nearer the real one than the gap without."], "caution": "Some of these results are doubtful; see the notes after them.", "structure": {"cell": {"a": 4.823, "c": 17.336}, "sites": [["Ba", "2a", 0, 0, 0], ["Sr", "2a", 0, 0, 0.3303], ["Ca", "4b", 0, 0.5, 0.1719], ["Sb", "2a", 0, 0, 0.5415], ["Sb", "2a", 0, 0, 0.8003], ["O", "2a", 0, 0, 0.1794]], "relaxed_in": "r²SCAN+rVV10", "starting_structure": "a calculated one from the Open Quantum Materials Database"}, "values": {"lines_allowed_by_symmetry": 12, "strongest_line_cm-1": 118, "strongest_line_percent_of_area": 33, "strongest_line_efficiency_1e-9_per_cm_per_sr": 430, "total_efficiency_1e-9_per_cm_per_sr": 1300, "lines": [{"frequency_cm-1": 66, "symmetry": "E", "area_percent_of_strongest": 10, "kinetic_energy_and_motion": "Sb 50%, Ba 33%, Sr 15%"}, {"frequency_cm-1": 93, "symmetry": "A1", "area_percent_of_strongest": 95, "kinetic_energy_and_motion": "Ba 59%, Sb 34%"}, {"frequency_cm-1": 104, "symmetry": "A1", "area_percent_of_strongest": 18, "kinetic_energy_and_motion": "Sr 56%, Sb 27%"}, {"frequency_cm-1": 109, "symmetry": "E", "area_percent_of_strongest": 46, "kinetic_energy_and_motion": "Sr 33%, Sb 33%, Ba 24%"}, {"frequency_cm-1": 118, "symmetry": "E", "area_percent_of_strongest": 100, "kinetic_energy_and_motion": "Sb 47%, Sr 33%, Ba 18%"}, {"frequency_cm-1": 122, "symmetry": "A1", "area_percent_of_strongest": 9, "kinetic_energy_and_motion": "Sb 82%, Sr 17%"}, {"frequency_cm-1": 134, "symmetry": "E", "area_percent_of_strongest": 5, "kinetic_energy_and_motion": "Ca 70%, Sb 26%"}, {"frequency_cm-1": 160, "symmetry": "B1", "area_percent_of_strongest": 1, "kinetic_energy_and_motion": "Ca 100%"}, {"frequency_cm-1": 169, "symmetry": "A1", "area_percent_of_strongest": 8, "kinetic_energy_and_motion": "Ca 47%, O 29%"}, {"frequency_cm-1": 224, "symmetry": "E", "area_percent_of_strongest": "<1", "kinetic_energy_and_motion": "Ca 95%; stretches Ca–O"}, {"frequency_cm-1": 274, "symmetry": "E", "area_percent_of_strongest": 1, "kinetic_energy_and_motion": "O 90%; stretches Ca–O"}, {"frequency_cm-1": 305, "symmetry": "A1", "area_percent_of_strongest": 12, "kinetic_energy_and_motion": "O 62%, Ca 36%"}], "optical_modes_by_where_symmetry_allows_them": {"Raman": "B1", "Raman and infrared": "5A1 + 6E"}, "mean_electronic_permittivity": 7.68}, "ground_state": {"method": "r²SCAN+rVV10", "program": "dft", "energy_above_hull_meV_per_atom": 4, "magnetic_order": "none"}, "notes_on_the_results": {"notes": ["The line at 93 cm⁻¹ is 95% as strong as the strongest, so a small error could make them change places.", "For the three strongest lines, the sites with at least 15% of the kinetic energy are: Sr (33%), Sb2 (30%), Ba (18%) and Sb1 (17%) in the E line at 118 cm⁻¹; Ba (59%) and Sb1 (31%) in the A1 line at 93 cm⁻¹; Sr (33%), Sb1 (28%) and Ba (24%) in the E line at 109 cm⁻¹. An element's sites are numbered in the structure's order.", "With a least direct gap of only 0.94 eV in r²SCAN+rVV10, the Raman strengths are rough, and in our test a gap of 1.2 eV gave ZnO the wrong strongest line. They grow fast as a gap narrows, so any error in the gap shows in them, and a laser of 2.33 eV that is near the real gap, or above it, gives other strengths, by resonance.", "Polar modes are given at their transverse frequencies, with only the Raman area that is scattered within about 15 cm⁻¹ of those. Their longitudinal and oblique waves scatter at other frequencies, up to 342 cm⁻¹, and are left out of the lines, the total and the shares."]}, "run_times": {"this_property": ["r²SCAN+rVV10 finite-difference Γ-point phonons with their ground state (7 atoms, 147 k-points): 67 s on 16 vCPUs (AMD EPYC).", "r²SCAN DFPT permittivity and Born charges with their ground state (7 atoms, 147 k-points, 588-point k-mesh for the density and further k-points of its own for the field's response): 48 s on 16 vCPUs (AMD EPYC).", "r²SCAN DFPT Raman tensors and χ⁽²⁾ with their ground state (7 atoms, 5×5×5 k-mesh, 11×11×11 k-mesh for the density and further k-points of its own for the field's response): 9.9 min on 16 vCPUs (Intel Xeon).", "Together these used 3.2 vCPU-hours."]}}